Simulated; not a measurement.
{"formula": "Ba8Fe3N8", "space_group": "C2/m", "property": "relaxed structure and formation energy", "method": {"name": "r²SCAN", "program": "dft", "known_error": "On magnetic metals in our tests, it missed measured formation enthalpies by 0.08 eV per atom and volumes by 2% on average. Its competing phases and elements may have used any of our builds. Put on one zero, their energies agreed within 0.13 meV per atom in nine of ten, but about one magnetic run in fifty ended in another state."}, "notes": ["The hull is built from a list of measured and predicted phases of these elements, in the same method. Most of those were relaxed by a learned potential and then loosely by DFT, which in a few left the potential's cell as it was.", "In our tests the cohesive energies of 22 transition metals missed by 0.4 eV per atom on average, and a compound carries its elements' errors in proportion.", "A label such as Ba1 counts that element's sites, in the structure's order.", "The formation energy is relative to bcc Ba, ferromagnetic bcc Fe and N₂ molecules.", "Our list of phases has no other structure of this formula, so none was compared.", "The relaxed crystal is itself among the listed phases, one from the Materials Project.", "A non-collinear magnetic order, of which none was calculated, may be lower.", "r²SCAN can give a metal moments that are too large, or that the real one lacks, and can choose the wrong order.", "r²SCAN puts the magnetic metals Cr, Fe and Co too low in energy beside many of their compounds, so this crystal's energy above the hull may be too high."], "caution": "Some of these results are doubtful; see the notes after them.", "structure": {"cell": {"a": 19.754, "b": 5.68, "c": 7.822, "beta": 106.16}, "sites": [["Ba", "4i", 0.097, 0, 0.4582], ["Ba", "4i", 0.1672, 0, 0.9649], ["Ba", "4i", 0.2986, 0, 0.6954], ["Ba", "4i", 0.4697, 0, 0.2336], ["Fe", "2a", 0, 0, 0], ["Fe", "4i", 0.3127, 0, 0.2962], ["N", "4i", 0.0222, 0, 0.7875], ["N", "4i", 0.2302, 0, 0.3312], ["N", "4i", 0.3204, 0, 0.0844], ["N", "4i", 0.3877, 0, 0.4752]], "relaxed_in": "r²SCAN", "before_relaxation": {"source": "a calculated one from the Materials Project", "space_group": "C2/m", "cell": {"a": 19.761, "b": 5.71, "c": 7.912, "beta": 106.07}, "sites": [["Ba", "4i", 0.102, 0, 0.4484], ["Ba", "4i", 0.1678, 0, 0.9716], ["Ba", "4i", 0.2969, 0, 0.6948], ["Ba", "4i", 0.4719, 0, 0.2313], ["Fe", "2a", 0, 0, 0], ["Fe", "4i", 0.3145, 0, 0.2997], ["N", "4i", 0.0212, 0, 0.8025], ["N", "4i", 0.2301, 0, 0.3348], ["N", "4i", 0.3213, 0, 0.0867], ["N", "4i", 0.3909, 0, 0.4792]]}}, "values": {"formation_energy_eV_per_atom": -0.691, "energy_above_hull_meV_per_atom": 38, "cohesive_energy_eV_per_atom": 4.3, "band_gap_eV": 0.0, "states_at_fermi_level_per_eV_per_atom": 0.17, "unenhanced_sommerfeld_coefficient_mJ_per_K2_per_mol_of_atoms": 0.4, "density_g_per_cm3": 5.43, "volume_Å3_per_atom": 22.18, "magnetic_order": "antiferromagnetic", "kind_of_order_is_decided_in_this_method": true, "net_moment_μB_per_formula_unit": 0.0, "dimensions_of_bonding": 3, "is_polar": false, "nearest_neighbours_Å": {"Fe–N": 1.71, "Ba–N": 2.59}, "neighbours": {"Ba1": "5 N at 2.59 to 3.31 Å [BaN₅ square pyramid]", "Ba2 and Ba3": "5 N at 2.78 to 2.95 Å", "Ba4": "5 N (1 at 2.81, 3 at 2.85 and 1 at 3.09 Å)", "Fe1": "2 N at 1.83 Å (180° apart)", "Fe2": "3 N (1 at 1.71 and 2 at 1.73 Å) [FeN₃ trigonal plane]", "N1": "1 Fe at 1.83 Å and 5 Ba (4 at 2.59 to 2.85 and 1 at 3.31 Å)", "N2, N3 and N4": "1 Fe at 1.71 to 1.73 Å and 5 Ba at 2.78 to 3.09 Å"}, "shortest_distances_of_other_pairs_Å": {"Ba–Fe": 3.21, "Ba–Ba": 3.77}, "lowest_mixture_of_other_formulas": [{"formula": "Ba3FeN3", "space_group": "P6_3/m", "share_of_atoms": 0.983, "formation_energy_eV_per_atom": -0.741, "structure_is_from": "the Materials Project"}, {"formula": "Fe", "share_of_atoms": 0.018}], "energy_above_that_mixture_meV_per_atom": 38}, "notes_on_the_results": {"notes": ["DFT reaches this structure both by itself and after a learned potential has taken the relaxation's first steps. No distortion of lower symmetry was looked for, except any that an order of spins or orbitals brings, so the crystal may be unstable against one.", "The states at the Fermi level are averaged over about 0.1 eV. Its bands overlap so little that this average may be what gives it most of them, so they and the Sommerfeld coefficient are only rough.", "Through its 5 N, Ba1 shares edges with 7 Ba, and corners with 6 Ba (Ba–N–Ba 77 to 163°) and 5 Fe. Through their 5 N, Ba2 and Ba3 each share edges with 6 Ba and 1 Fe, and corners with 8 Ba (Ba–N–Ba 77 to 178°) and 3 Fe. Through its 5 N, Ba4 shares edges with 7 Ba and 1 Fe, and corners with 6 Ba (Ba–N–Ba 98 to 176°) and 3 Fe. Through its 2 N, Fe1 shares corners with 10 Ba. Through its 3 N, Fe2 shares edges with 3 Ba, and corners with 9 Ba.", "In its magnetic order, a distortion strains the crystal by up to 0.3% and shifts atoms by up to 0.02 Å, which is averaged out in the structure that is given.", "It has no gap, as the valence and conduction bands overlap, by at least 0.15 eV.", "Its bands, in r²SCAN, touch or overlap only slightly, and that functional can close a real gap."]}, "run_times": {"relaxation_and_ground_state": ["The learned potential PET-OMat, first guess at the structure, which DFT may not use (19 atoms): 13 s on 4 vCPUs (AMD EPYC).", "r²SCAN single point, 2 runs (19 atoms, 24 k-points, spin-polarised): 38 to 39 s each on 4 vCPUs (Intel Xeon).", "r²SCAN single point, 27 runs: from 12 s (19 atoms, 135 k-points, light settings) to 2.0 min (38 atoms, 120 k-points, spin-polarised) on 16 vCPUs, summing to 13 min.", "r²SCAN relaxation, 5 runs: from 16 s (19 atoms, 36 k-points, spin-polarised, 6 steps) to 56 s (38 atoms, 60 k-points, spin-polarised, 5 steps) on 16 vCPUs, summing to 2.9 min.", "r²SCAN single point with band energies, 3 runs (38 atoms, 120 k-points, spin-polarised): from 1.8 min (bands at 15 k-points) to 3.4 min (bands at 175 k-points) on 16 vCPUs (AMD EPYC), summing to 7.6 min.", "Together these used 6.4 vCPU-hours."]}}